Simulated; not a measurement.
{"formula": "CrVS3", "space_group": "R-3", "property": "magnetic ordering temperature, exchange couplings and magnons", "method": {"name": "r²SCAN fit to collinear orders' energies, with a classical Monte Carlo", "program": "The DFT code and UppASD 6.0.2", "known_error": "On insulators in our tests, it came within a quarter of the measured ordering temperature for 8 of 17, and was mostly too high."}, "notes": ["These values belong to the calculated collinear order, which may well not be the real one, and another order would have others.", "The couplings are from the energies of collinear orders, with the relaxed crystal held. 24 runs were made, in cells of up to 20 atoms. The k-meshes have 60 to 125 points. The order's distortion, which is averaged out of the structure, is left out of these runs too. It lowers the calculated order, so the model can understate that order's stability and its ordering temperature.", "The model leaves out anisotropy, which can hold a collinear order against a small gain.", "The Curie–Weiss temperature is much rougher than an ordering temperature, and can have the wrong sign where couplings compete.", "A coupling's neighbours are the number of such pairs that an atom of its first site has, on average.", "For Cr, Mn, Fe and Ni, r²SCAN's couplings are about 1.2 to 2.2 times too strong (judging by Alaei et al., arXiv:2504.15764). Classical spins order too low, which partly hides that in the temperature.", "The remaining notes are on the crystal's structure and ground state.", "r²SCAN can choose the wrong magnetic order, or give one to a crystal that really has none."], "caution": "Some of these results are doubtful; see the notes after them.", "structure": {"cell": {"a": 5.99, "c": 16.458}, "sites": [["Cr", "6c", 0, 0, 0.1583], ["V", "6c", 0, 0, 0.3402], ["S", "18f", -0.0153, 0.3344, 0.5822]], "relaxed_in": "r²SCAN", "starting_structure": "a calculated one from the Alexandria database"}, "values": {"neel_temperature_K": null, "mean_field_temperature_K": null, "curie_weiss_temperature_K": 129, "model_keeps_the_order": false, "magnon_bandwidth_meV": null, "mean_spins_with_what_they_induce_μB": {"Cr": 3.0, "V": 2.0}, "chief_couplings": [{"pair": "Cr–V", "distance_Å": 2.99, "neighbours": 1, "spins": "parallel", "J_meV": 22.2}, {"pair": "Cr–V", "distance_Å": 4.26, "neighbours": 3, "spins": "33% opposed", "J_meV": 5.4}, {"pair": "Cr–V", "distance_Å": 4.4, "neighbours": 3, "spins": "33% opposed", "J_meV": 7.9}, {"pair": "Cr–V", "distance_Å": 4.43, "neighbours": 3, "spins": "67% opposed", "J_meV": -2.1}, {"pair": "V–V", "distance_Å": 3.47, "neighbours": 3, "spins": "67% opposed", "J_meV": -4.2}, {"pair": "V–V", "distance_Å": 5.26, "neighbours": 1, "spins": "opposed", "J_meV": -7.2}, {"pair": "V–V", "distance_Å": 5.99, "neighbours": 6, "spins": "67% opposed", "J_meV": -1.7}, {"pair": "Cr–Cr", "distance_Å": 3.47, "neighbours": 3, "spins": "33% opposed", "J_meV": -2.5}, {"pair": "Cr–Cr", "distance_Å": 6.72, "neighbours": 3, "spins": "67% opposed", "J_meV": -1.8}]}, "ground_state": {"method": "r²SCAN", "program": "dft", "energy_above_hull_meV_per_atom": 31, "magnetic_order": "antiferromagnetic"}, "notes_on_the_results": {"notes": ["They are fitted to E = −Σ J e·e over pairs of unit vectors, so a positive J favours parallel spins. There are 16 couplings, out to 6.9 Å, which take in those of longer bonds. Of the couplings, 7 are too small to tell from none, and taken as none. The fit has no separate term for 2 bonds within that reach, the shortest at 6.70 Å, so their couplings are either missing or taken in by others. The fit misses the energies by 1.5 meV per spin, where those energies span 60 meV per spin. With only 7 of the couplings it misses by 3.0, so the others may be standing in for something else, and the results are rough.", "All of one atom's couplings add up to: Cr +36.8, V +52.3 meV. In such a sum each counts as positive where it favours this order. In the model, parallel spins lie 5.1 meV per spin above this order, with the structure held.", "Cooled in UppASD, the model ends in a spiral or canted state, 2.9 meV per spin below this order. That gain is 11.6% of the cooled state's energy. In that state the Cr–V pairs at 4.26 Å that are opposed in this order have a mean cosine of +0.60, and the Cr–V pairs at 4.40 Å that are opposed in this order have a mean cosine of +0.73.", "In a classical Monte Carlo (UppASD) the cooled state orders at 98 K, against 195 K in mean field. Since that state isn't the collinear order that was calculated, neither of its temperatures is given as a value.", "With the same couplings, quantum spins that all had one S would have mean-field and Curie–Weiss temperatures (S + 1)/S times as large as these classical ones. But the model's moments differ in size, and if the real spins do too, no such factor holds.", "The remaining notes are on the crystal's structure and ground state.", "Another structure of this formula, one from Alexandria in space group P2_1/m, lies 20 meV per atom below the crystal.", "In its magnetic order, a distortion strains the crystal by up to 1.6% and shifts atoms by up to 0.08 Å, which is averaged out in the structure that is given.", "Without a U, the gap in r²SCAN of a compound with moments on an open d shell can be several times too narrow."]}, "run_times": {"this_property": ["r²SCAN single point, 18 runs (20 atoms, spin-polarised): from 6 s (64 k-points) to 36 s (60 k-points) on 16 vCPUs, summing to 4.4 min.", "r²SCAN single point, 6 runs (10 atoms, 5×5×5 k-mesh, spin-polarised): 11 to 18 s each on 4 vCPUs (AMD EPYC), summing to 88 s.", "UppASD, classical Heisenberg Monte Carlo temperature scan with the model's ground state (8 spins and 72 couplings per cell, supercells of some thousands of spins): 76 s on 16 vCPUs (Intel Xeon).", "Together these used 97 vCPU-minutes."]}}